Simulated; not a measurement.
{"formula": "CrRh3Ir6", "space_group": "P2_1/m", "property": "orbital make-up of the electronic states", "method": {"name": "r²SCAN, with Löwdin's projections of the states", "program": "our DFT code", "known_error": "In our tests on 61 crystals, our DFT code and VASP agreed within 0.05 eV on a centre and 1 point on a share nine times in ten, but another choice of orbitals often changes a share by 10 to 60% of itself, and typically moves a centre by 0.1 eV, or by 0.3 for an early metal's d and 0.7 for a metal's p."}, "notes": ["Our DFT code projects the states on free atoms' orbitals, made orthogonal by Löwdin's method, and our own script averages over energy, so counts and shares are approximate.", "A shell's centre is the mean energy of the middle 80% of its filled states, over all its element's atoms, and its marks are the means around their 10% and 90% points. Its count includes its share of the bonds, so a formally empty shell has one too.", "Energies are from the Fermi level, and states are counted down to −12 eV, or −17 for Cr 3d. A shell may have gaps between its marks, so its centre is a mean and needn't be a level. Weight in a distant band can pull a mark far out, and the centre too.", "Densities of states are of both spins, and are converged to about 5%, except beside narrow peaks and in dips. Those at the Fermi level are averaged over about 0.1 eV, so beside a steep edge they take in its tail.", "The rest of the states lies in shells that aren't named, such as most elements' outer s, or in no orbital, as between the atoms. Most metals' empty p shells aren't projected on, so their neighbours' counts and shares take in part of that weight.", "These states are calculated without spin–orbit coupling, which would split Ir 5d.", "The remaining notes are on the crystal's structure and ground state.", "r²SCAN puts the magnetic metals Cr, Fe and Co too low in energy beside many of their compounds, so one that has been made can seem unstable, most of all where that element is among its competing phases.", "r²SCAN can give a metal moments that are too large, or that the real one lacks, and can choose the wrong order."], "values": {"filled_shells": {"Cr 3d": {"electrons_per_atom": 5.0, "centre_eV": -2.44, "lower_mark_eV": -5.6, "upper_mark_eV": -0.6}, "Rh 4d": {"electrons_per_atom": 8.2, "centre_eV": -3.3, "lower_mark_eV": -6.1, "upper_mark_eV": -0.8}, "Ir 5d": {"electrons_per_atom": 7.8, "centre_eV": -3.74, "lower_mark_eV": -6.4, "upper_mark_eV": -0.9}}, "states_at_the_fermi_level_per_eV_per_atom": 0.9, "mean_states_per_eV_per_atom_in_ranges_from_the_fermi_level": {"−1.5 to 0 eV": 1.06, "−0.3 to 0 eV": 0.92, "0 to 0.3 eV": 0.96, "0 to 1.5 eV": 0.99}, "shares_at_the_fermi_level_percent": {"Ir 5d": 53, "Rh 4d": 32, "Cr 3d": 9, "the rest": 6}, "states_at_the_fermi_level_per_eV_per_atom_of_its_element": {"Cr 3d": 0.79, "Rh 4d": 0.97, "Ir 5d": 0.8}}, "structure": {"cell": {"a": 8.525, "b": 3.817, "c": 8.537, "beta": 90.07}, "sites": [["Cr", "2e", 0.0526, 0.25, 0.3973], ["Rh", "2e", 0.25, 0.25, 0.0011], ["Rh", "2e", 0.4492, 0.25, 0.5998], ["Rh", "2e", 0.6515, 0.25, 0.2002], ["Ir", "2e", 0.1441, 0.25, 0.6945], ["Ir", "2e", 0.3481, 0.25, 0.3019], ["Ir", "2e", 0.5484, 0.25, 0.8987], ["Ir", "2e", 0.7591, 0.25, 0.5003], ["Ir", "2e", 0.8507, 0.25, 0.7964], ["Ir", "2e", 0.9514, 0.25, 0.1024]], "relaxed_in": "r²SCAN", "starting_structure": "a calculated one from the Alexandria database"}, "ground_state": {"method": "r²SCAN", "program": "our DFT code", "energy_above_hull_meV_per_atom": 32, "magnetic_order": "antiferromagnetic"}, "notes_on_the_results": {"notes": ["Within 1.5 eV of the Fermi level the density of states, per eV and atom and averaged over about 0.1 eV, is highest (1.32) at the lower end of that range. Within 1.5 eV of the Fermi level it is lowest (0.56) at the upper end of that range."]}, "run_times": {"this_property": ["Our DFT code, r²SCAN single point with density of states (40 atoms, 108 k-points, 544-point k-mesh for the density of states, spin-polarised): 23 min on 16 vCPUs (Intel Xeon)."]}}